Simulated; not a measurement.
{"formula": "C16H12N2S4", "space_group": "P-1", "property": "effective masses", "method": {"name": "r²SCAN+rVV10 without spin–orbit coupling or phonons, as the bare bands' conductivity masses, averaged over each edge's carriers at 300 K", "program": "The DFT code and BoltzTraP2 26.3.1", "known_error": "We have no test on crystals of molecules or on bands as narrow as its electrons', whose masses depend strongly on the functional, and whose real carriers often hop as small polarons."}, "notes": ["A carrier's mass is the harmonic mean over directions.", "The distance to the next band is the least at one k-point, among the states within 0.1 eV of the edge.", "A density-of-states mass gives the effective density of states at 300 K, and can lie under the conductivity mass where a band isn't parabolic.", "Coordinates of k are in the reciprocal axes of the conventional cell.", "The remaining notes are on the crystal's structure and ground state.", "In a crystal of molecules, the gap in r²SCAN+rVV10 was typically 35 to 45% narrower than by G₀W₀ in our tests."], "values": {"electron_mass_mₑ": 3.5, "electron_masses_by_direction_mₑ": {"at 15° from [101]": 1.8, "at 22° from the normal to the bc plane": 5.7, "at 25° from the normal to the ac plane": 7.7}, "electron_density_of_states_mass_mₑ": 3.1, "effective_density_of_conduction_states_at_300_K_per_cm3": 1.4e+20, "conduction_bottom_at": "zone-boundary point k = (0.5, 0, −0.5)", "distance_to_the_next_conduction_band_eV": 0.11, "hole_mass_mₑ": 2.1, "hole_masses_by_direction_mₑ": {"at 11° from [110]": 0.89, "at 25° from a": 5.6, "at 15° from the normal to the ab plane": 8.5}, "hole_density_of_states_mass_mₑ": 2.9, "effective_density_of_valence_states_at_300_K_per_cm3": 1.2e+20, "valence_top_at": "zone-boundary point k = (0.5, 0, 0)", "distance_to_the_next_valence_band_eV": 0.08}, "structure": {"cell": {"a": 7.346, "b": 9.948, "c": 11.28, "alpha": 101.8, "beta": 103.66, "gamma": 99.99}, "sites": [["C", "2i", 0.1147, 0.2423, 0.4113], ["C", "2i", 0.1342, 0.0223, 0.2337], ["C", "2i", 0.1625, 0.7817, 0.1542], ["C", "2i", 0.1668, 0.8226, 0.2825], ["C", "2i", 0.179, 0.6482, 0.0986], ["C", "2i", 0.1883, 0.726, 0.3559], ["C", "2i", 0.2009, 0.5538, 0.1734], ["C", "2i", 0.2054, 0.5926, 0.3006], ["C", "2i", 0.3085, 0.4312, 0.6993], ["C", "2i", 0.3199, 0.2844, 0.498], ["C", "2i", 0.3322, 0.1997, 0.6926], ["C", "2i", 0.3335, 0.2448, 0.8189], ["C", "2i", 0.3453, 0.0628, 0.643], ["C", "2i", 0.3494, 0.1548, 0.8983], ["C", "2i", 0.3615, 0.9735, 0.7226], ["C", "2i", 0.3633, 0.0184, 0.8485], ["H", "2i", 0.0296, 0.1517, 0.4299], ["H", "2i", 0.0443, 0.3305, 0.4217], ["H", "2i", 0.175, 0.6185, 0], ["H", "2i", 0.1915, 0.7556, 0.4545], ["H", "2i", 0.2155, 0.449, 0.1327], ["H", "2i", 0.2239, 0.5183, 0.3581], ["H", "2i", 0.3382, 0.0263, 0.5443], ["H", "2i", 0.3513, 0.1902, 0.9963], ["H", "2i", 0.3728, 0.8663, 0.6871], ["H", "2i", 0.3742, 0.9454, 0.9076], ["H", "2i", 0.3975, 0.2027, 0.4771], ["H", "2i", 0.3989, 0.3825, 0.4874], ["N", "2i", 0.1511, 0.9592, 0.3244], ["N", "2i", 0.3192, 0.3055, 0.6295], ["S", "2i", 0.1097, 0.1949, 0.2469], ["S", "2i", 0.1357, 0.9213, 0.0869], ["S", "2i", 0.2952, 0.5777, 0.6524], ["S", "2i", 0.3146, 0.4192, 0.8519]], "relaxed_in": "r²SCAN+rVV10", "starting_structure": "a measured one from the Crystallography Open Database"}, "ground_state": {"method": "r²SCAN+rVV10", "program": "dft", "energy_above_hull_meV_per_atom": 192, "magnetic_order": "none"}, "notes_on_the_results": {"notes": ["The remaining notes are on the crystal's structure and ground state.", "Its volume ends 6% smaller than in the measured structure from which it began. The calculation leaves out thermal and zero-point expansion."]}, "run_times": {"this_property": ["r²SCAN+rVV10 single point with band energies, 5 runs (68 atoms, 12 k-points): from 23 s (bands at 43 k-points) to 2.1 min (bands at 320 k-points) on 16 vCPUs (Intel Xeon), summing to 7.7 min.", "BoltzTraP2, band interpolation and Boltzmann transport (68 atoms, 8 bands, 548 irreducible k-points): 5 s on 4 vCPUs (Intel Xeon).", "Together these used 2.1 vCPU-hours."]}}